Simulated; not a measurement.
{"formula": "HgCo2Cl6", "space_group": "C2/c", "property": "a calculation that gave no result", "of": {"calculation": "magnetocrystalline anisotropy", "settings": {"functional": "r2SCAN", "self-consistent": false}}, "method": {"name": "magnetocrystalline anisotropy, for the crystal as relaxed in r²SCAN+U+rVV10 (U = 2.3 eV on Co)", "program": "dft"}, "notes": ["The remaining notes are on the crystal's structure and ground state.", "In our tests on five chlorides and bromides, the gap in r²SCAN with a U was up to 1.5 eV too narrow.", "r²SCAN+U+rVV10 can choose the wrong magnetic order, or give one to a crystal that really has none."], "caution": "The crystal's structure or ground state is in some doubt; see the notes after the results.", "structure": {"cell": {"a": 13.14, "b": 11.636, "c": 6.361, "beta": 111.76}, "sites": [["Hg", "4e", 0, 0.1689, 0.25], ["Co", "8f", 0.1938, 0.4192, 0.2721], ["Cl", "8f", 0.122, 0.0718, 0.6219], ["Cl", "8f", 0.1301, 0.2525, 0.084], ["Cl", "8f", 0.1282, 0.419, 0.5592]], "relaxed_in": "r²SCAN+U+rVV10 (U = 2.3 eV on Co)", "starting_structure": "a calculated one from the Alexandria database"}, "ground_state": {"method": "r²SCAN+U+rVV10", "program": "dft", "energy_above_hull_meV_per_atom": 74, "magnetic_order": "antiferromagnetic"}, "notes_on_the_results": {"notes": ["The anisotropy is not settled, since the spins' response to spin–orbit coupling comes out unstable. An unstable response may be the method's fault, or the calculated collinear order may be no minimum.", "The remaining notes are on the crystal's structure and ground state.", "The crystal's relaxation moved far from the starting structure."]}, "run_times": {"this_calculation": ["r²SCAN single point with force-theorem magnetic anisotropy, stopped by an error, 3 runs (18 atoms, 24 k-points, spin-polarised): 2.2 to 3.1 min each on 16 vCPUs (Intel Xeon), summing to 8.0 min."]}}